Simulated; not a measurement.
{"series": "Crystals of M2Cl10", "what_changes": "the metal M, or the crystal's form", "about": "These values are gathered from the members' own records, and the series may have further members that aren't given here. A pair of members is compared in the methods that have both. The methods disagree on it if two put it in opposite orders, each by more than any stated margin, and it's otherwise too close to tell if one is within that margin. Signs are counted likewise. A percentage is null where the mean size is within the margin. Agreement between methods doesn't show that they're right.", "quantities": [{"quantity": "the static energy of sublimation, in kJ/mol", "methods_and_checks": ["Plane-wave PAW DFT in VASP 6.6.1, at 520 eV, without spin–orbit coupling. rev-vdW-DF2 relaxed the crystal, with its cell and in its starting symmetry unless a mode at Γ proved clearly unstable, and the free molecule. r²SCAN-D4, r²SCAN+rVV10 and, in all but the dearest crystals, PBE0-D4 are single points on those structures. The compound is taken to stay this crystal and to evaporate whole: melting, other crystal forms, the loss of a ligand and decomposition weren't calculated, so a value doesn't show that it can be sublimed. In a check against measurements, rev-vdW-DF2 met our marks for enthalpies and temperatures, but missed our mark for changes between like compounds. They're mostly halides, carbonyls, cyclopentadienyls and β-diketonates, with no amide or alkoxide. Some vibrations, single points and gases' shapes were redone after its first scores. On 69 measured crystals the enthalpy's mean error was 13% in rev-vdW-DF2, 13% in r²SCAN-D4, 19% in r²SCAN+rVV10 and 11% in PBE0-D4, with biases of +8%, +3%, +17% and +3%. Part of that is the measurements', as two of one compound differ by 13% on average, in the 39 that have several. In rev-vdW-DF2 the change between 92 like pairs was off by 14 kJ/mol (81% of its mean size), with the right sign in 40 of the 53 changes of 10 kJ/mol or more. On 29, the kelvins at which a measured pressure is reached were off by 8%, 12%, 8% and 12%, in that order of methods, and the pressures by a mean 1.0, 1.6, 1.0 and 1.7 powers of ten. For the 16 metal-organics, hypothetical packings included, log10 of the calculated pressure over the measured one averaged +1.2, +1.9, +0.1 and +2.4, and 9 M(acac)3's entropies of sublimation were 12 to 20% too high, which r²SCAN+rVV10's high enthalpies offset. Hypothetical packings were off by 24% in 25 enthalpies and 15% in 6 temperatures, in rev-vdW-DF2. The worst temperature, ZrBr4's, was off by -44%."], "members": [{"member": "Nb2Cl10 in C2/m, COD 2310702", "note": "A second DFT program, our DFT code, repeated 44 early crystals' static energies on the same structures. It differed by a mean 1.5% in r²SCAN+rVV10, but was always lower in rev-vdW-DF2: by 4 to 7% for compounds with carbon, and by up to 18% for halides.", "rev-vdW-DF2": 123.3, "r²SCAN-D4": 97.2, "r²SCAN+rVV10": 122.5, "PBE0-D4": 106.6}, {"member": "Nb2Cl10 in P2_1/c, COD 2020249", "note": "A second DFT program, our DFT code, repeated 44 early crystals' static energies on the same structures. It differed by a mean 1.5% in r²SCAN+rVV10, but was always lower in rev-vdW-DF2: by 4 to 7% for compounds with carbon, and by up to 18% for halides.", "rev-vdW-DF2": 121.6, "r²SCAN-D4": 96.4, "r²SCAN+rVV10": 121.3, "PBE0-D4": 106.5}, {"member": "Mo2Cl10 in C2/m, COD 2310943", "note": "One k-point may be too few for the crystal's vibrations (its gap is 0.0 eV, and their cell has forces of up to 0.10 eV/Å), so the entropy and its lowest modes are less sure. The crystal has partly filled levels in rev-vdW-DF2, so its electronic state is unsure. A second DFT program, our DFT code, repeated 44 early crystals' static energies on the same structures. It differed by a mean 1.5% in r²SCAN+rVV10, but was always lower in rev-vdW-DF2: by 4 to 7% for compounds with carbon, and by up to 18% for halides.", "rev-vdW-DF2": 140.7, "r²SCAN-D4": 110.7, "r²SCAN+rVV10": 132.2, "PBE0-D4": 118.6}, {"member": "Mo2Cl10 in P-1, COD 2101942", "note": "One k-point may be too few for the crystal's vibrations (its gap is 0.0 eV, and their cell has forces of up to 0.07 eV/Å), so the entropy and its lowest modes are less sure. The crystal has partly filled levels in rev-vdW-DF2, so its electronic state is unsure. A second DFT program, our DFT code, repeated 44 early crystals' static energies on the same structures. It differed by a mean 1.5% in r²SCAN+rVV10, but was always lower in rev-vdW-DF2: by 4 to 7% for compounds with carbon, and by up to 18% for halides.", "rev-vdW-DF2": 143.1, "r²SCAN-D4": 111.6, "r²SCAN+rVV10": 133.6, "PBE0-D4": 118.5}, {"member": "Mo2Cl10 in P2_1/c, COD 2101944", "note": "One k-point may be too few for the crystal's vibrations (its gap is 0.0 eV, and their cell has forces of up to 0.06 eV/Å), so the entropy and its lowest modes are less sure. The crystal has partly filled levels in rev-vdW-DF2, so its electronic state is unsure. A second DFT program, our DFT code, repeated 44 early crystals' static energies on the same structures. It differed by a mean 1.5% in r²SCAN+rVV10, but was always lower in rev-vdW-DF2: by 4 to 7% for compounds with carbon, and by up to 18% for halides.", "rev-vdW-DF2": 139.1, "r²SCAN-D4": 108.4, "r²SCAN+rVV10": 129.8, "PBE0-D4": 116.9}, {"member": "Mo2Cl10 in Pnma, COD 2101943", "note": "One k-point may be too few for the crystal's vibrations (its gap is 0.0 eV, and their cell has forces of up to 0.04 eV/Å), so the entropy and its lowest modes are less sure. The crystal has partly filled levels in rev-vdW-DF2, so its electronic state is unsure. A second DFT program, our DFT code, repeated 44 early crystals' static energies on the same structures. It differed by a mean 1.5% in r²SCAN+rVV10, but was always lower in rev-vdW-DF2: by 4 to 7% for compounds with carbon, and by up to 18% for halides.", "rev-vdW-DF2": 139.8, "r²SCAN-D4": 110.9, "r²SCAN+rVV10": 132.2, "PBE0-D4": 119.0}, {"member": "Ta2Cl10 in C2/m, COD 8101222", "note": "A second DFT program, our DFT code, repeated 44 early crystals' static energies on the same structures. It differed by a mean 1.5% in r²SCAN+rVV10, but was always lower in rev-vdW-DF2: by 4 to 7% for compounds with carbon, and by up to 18% for halides.", "rev-vdW-DF2": 121.2, "r²SCAN-D4": 93.0, "r²SCAN+rVV10": 120.0, "PBE0-D4": 104.9}, {"member": "W2Cl10 in P-1, hypothetical, packed as its analogue in COD 2101942", "note": "One k-point may be too few for the crystal's vibrations (its gap is 0.0 eV, and their cell has forces of up to 0.04 eV/Å), so the entropy and its lowest modes are less sure. The crystal has partly filled levels in rev-vdW-DF2, so its electronic state is unsure. A second DFT program, our DFT code, repeated 44 early crystals' static energies on the same structures. It differed by a mean 1.5% in r²SCAN+rVV10, but was always lower in rev-vdW-DF2: by 4 to 7% for compounds with carbon, and by up to 18% for halides.", "rev-vdW-DF2": 135.6, "r²SCAN-D4": 111.0, "r²SCAN+rVV10": 128.9, "PBE0-D4": 130.5}], "agreement": {"margin": 2.0, "all methods": {"on_each_member's_sign": {"agree": 8, "disagree": 0}, "on_each_pair's_order": {"agree": 15, "disagree": 4, "too_close_to_tell": 9}}, "r²SCAN-D4 against rev-vdW-DF2": {"on_each_member's_sign": {"agree": 8, "disagree": 0}, "on_each_pair's_order": {"agree": 17, "disagree": 1, "too_close_to_tell": 10}, "mean_difference": -28.1, "mean_absolute_difference_as_percent_of_the_mean_size": 21.2, "mean_absolute_difference_in_changes_between_members_as_percent_of_their_mean_size": 29.2}, "r²SCAN+rVV10 against rev-vdW-DF2": {"on_each_member's_sign": {"agree": 8, "disagree": 0}, "on_each_pair's_order": {"agree": 20, "disagree": 0, "too_close_to_tell": 8}, "mean_difference": -5.49, "mean_absolute_difference_as_percent_of_the_mean_size": 4.1, "mean_absolute_difference_in_changes_between_members_as_percent_of_their_mean_size": 43.0}, "PBE0-D4 against rev-vdW-DF2": {"on_each_member's_sign": {"agree": 8, "disagree": 0}, "on_each_pair's_order": {"agree": 15, "disagree": 4, "too_close_to_tell": 9}, "mean_difference": -17.9, "mean_absolute_difference_as_percent_of_the_mean_size": 13.4, "mean_absolute_difference_in_changes_between_members_as_percent_of_their_mean_size": 64.1}}}, {"quantity": "the temperature at which the crystal's vapour pressure is 133 Pa, in K", "methods_and_checks": ["Plane-wave PAW DFT in VASP 6.6.1, at 520 eV, without spin–orbit coupling. rev-vdW-DF2 relaxed the crystal, with its cell and in its starting symmetry unless a mode at Γ proved clearly unstable, and the free molecule. r²SCAN-D4, r²SCAN+rVV10 and, in all but the dearest crystals, PBE0-D4 are single points on those structures. The compound is taken to stay this crystal and to evaporate whole: melting, other crystal forms, the loss of a ligand and decomposition weren't calculated, so a value doesn't show that it can be sublimed. Every method shares rev-vdW-DF2's harmonic vibrations. The crystal has no thermal expansion or disorder, which overstates the entropy of sublimation and the pressure. The gas is ideal, with one conformer and any mirror image. Above its melting point the real pressure is the liquid's, which is lower. In a check against measurements, rev-vdW-DF2 met our marks for enthalpies and temperatures, but missed our mark for changes between like compounds. They're mostly halides, carbonyls, cyclopentadienyls and β-diketonates, with no amide or alkoxide. Some vibrations, single points and gases' shapes were redone after its first scores. On 69 measured crystals the enthalpy's mean error was 13% in rev-vdW-DF2, 13% in r²SCAN-D4, 19% in r²SCAN+rVV10 and 11% in PBE0-D4, with biases of +8%, +3%, +17% and +3%. Part of that is the measurements', as two of one compound differ by 13% on average, in the 39 that have several. In rev-vdW-DF2 the change between 92 like pairs was off by 14 kJ/mol (81% of its mean size), with the right sign in 40 of the 53 changes of 10 kJ/mol or more. On 29, the kelvins at which a measured pressure is reached were off by 8%, 12%, 8% and 12%, in that order of methods, and the pressures by a mean 1.0, 1.6, 1.0 and 1.7 powers of ten. For the 16 metal-organics, hypothetical packings included, log10 of the calculated pressure over the measured one averaged +1.2, +1.9, +0.1 and +2.4, and 9 M(acac)3's entropies of sublimation were 12 to 20% too high, which r²SCAN+rVV10's high enthalpies offset. Hypothetical packings were off by 24% in 25 enthalpies and 15% in 6 temperatures, in rev-vdW-DF2. The worst temperature, ZrBr4's, was off by -44%."], "members": [{"member": "Nb2Cl10 in C2/m, COD 2310702", "note": "A second DFT program, our DFT code, repeated 44 early crystals' static energies on the same structures. It differed by a mean 1.5% in r²SCAN+rVV10, but was always lower in rev-vdW-DF2: by 4 to 7% for compounds with carbon, and by up to 18% for halides.", "rev-vdW-DF2": 335.0, "r²SCAN-D4": 273.0, "r²SCAN+rVV10": 344.0, "PBE0-D4": 290.0}, {"member": "Nb2Cl10 in P2_1/c, COD 2020249", "note": "A second DFT program, our DFT code, repeated 44 early crystals' static energies on the same structures. It differed by a mean 1.5% in r²SCAN+rVV10, but was always lower in rev-vdW-DF2: by 4 to 7% for compounds with carbon, and by up to 18% for halides.", "rev-vdW-DF2": 336.0, "r²SCAN-D4": 275.0, "r²SCAN+rVV10": 345.0, "PBE0-D4": 293.0}, {"member": "Mo2Cl10 in C2/m, COD 2310943", "note": "One k-point may be too few for the crystal's vibrations (its gap is 0.0 eV, and their cell has forces of up to 0.10 eV/Å), so the entropy and its lowest modes are less sure. The crystal has partly filled levels in rev-vdW-DF2, so its electronic state is unsure. A second DFT program, our DFT code, repeated 44 early crystals' static energies on the same structures. It differed by a mean 1.5% in r²SCAN+rVV10, but was always lower in rev-vdW-DF2: by 4 to 7% for compounds with carbon, and by up to 18% for halides.", "rev-vdW-DF2": 383.0, "r²SCAN-D4": 312.0, "r²SCAN+rVV10": 372.0, "PBE0-D4": 323.0}, {"member": "Mo2Cl10 in P-1, COD 2101942", "note": "One k-point may be too few for the crystal's vibrations (its gap is 0.0 eV, and their cell has forces of up to 0.07 eV/Å), so the entropy and its lowest modes are less sure. The crystal has partly filled levels in rev-vdW-DF2, so its electronic state is unsure. A second DFT program, our DFT code, repeated 44 early crystals' static energies on the same structures. It differed by a mean 1.5% in r²SCAN+rVV10, but was always lower in rev-vdW-DF2: by 4 to 7% for compounds with carbon, and by up to 18% for halides.", "rev-vdW-DF2": 384.0, "r²SCAN-D4": 311.0, "r²SCAN+rVV10": 371.0, "PBE0-D4": 320.0}, {"member": "Mo2Cl10 in P2_1/c, COD 2101944", "note": "One k-point may be too few for the crystal's vibrations (its gap is 0.0 eV, and their cell has forces of up to 0.06 eV/Å), so the entropy and its lowest modes are less sure. The crystal has partly filled levels in rev-vdW-DF2, so its electronic state is unsure. A second DFT program, our DFT code, repeated 44 early crystals' static energies on the same structures. It differed by a mean 1.5% in r²SCAN+rVV10, but was always lower in rev-vdW-DF2: by 4 to 7% for compounds with carbon, and by up to 18% for halides.", "rev-vdW-DF2": 389.0, "r²SCAN-D4": 315.0, "r²SCAN+rVV10": 376.0, "PBE0-D4": 327.0}, {"member": "Mo2Cl10 in Pnma, COD 2101943", "note": "One k-point may be too few for the crystal's vibrations (its gap is 0.0 eV, and their cell has forces of up to 0.04 eV/Å), so the entropy and its lowest modes are less sure. The crystal has partly filled levels in rev-vdW-DF2, so its electronic state is unsure. A second DFT program, our DFT code, repeated 44 early crystals' static energies on the same structures. It differed by a mean 1.5% in r²SCAN+rVV10, but was always lower in rev-vdW-DF2: by 4 to 7% for compounds with carbon, and by up to 18% for halides.", "rev-vdW-DF2": 384.0, "r²SCAN-D4": 315.0, "r²SCAN+rVV10": 376.0, "PBE0-D4": 326.0}, {"member": "Ta2Cl10 in C2/m, COD 8101222", "note": "A second DFT program, our DFT code, repeated 44 early crystals' static energies on the same structures. It differed by a mean 1.5% in r²SCAN+rVV10, but was always lower in rev-vdW-DF2: by 4 to 7% for compounds with carbon, and by up to 18% for halides.", "rev-vdW-DF2": 344.0, "r²SCAN-D4": 275.0, "r²SCAN+rVV10": 350.0, "PBE0-D4": 298.0}, {"member": "W2Cl10 in P-1, hypothetical, packed as its analogue in COD 2101942", "note": "One k-point may be too few for the crystal's vibrations (its gap is 0.0 eV, and their cell has forces of up to 0.04 eV/Å), so the entropy and its lowest modes are less sure. The crystal has partly filled levels in rev-vdW-DF2, so its electronic state is unsure. A second DFT program, our DFT code, repeated 44 early crystals' static energies on the same structures. It differed by a mean 1.5% in r²SCAN+rVV10, but was always lower in rev-vdW-DF2: by 4 to 7% for compounds with carbon, and by up to 18% for halides.", "rev-vdW-DF2": 402.0, "r²SCAN-D4": 343.0, "r²SCAN+rVV10": 395.0, "PBE0-D4": 386.0}], "agreement": {"margin": 5.0, "all methods": {"on_each_member's_sign": {"agree": 8, "disagree": 0}, "on_each_pair's_order": {"agree": 19, "disagree": 0, "too_close_to_tell": 9}}, "r²SCAN-D4 against rev-vdW-DF2": {"on_each_member's_sign": {"agree": 8, "disagree": 0}, "on_each_pair's_order": {"agree": 19, "disagree": 0, "too_close_to_tell": 9}, "mean_difference": -67.2, "mean_absolute_difference_as_percent_of_the_mean_size": 18.2, "mean_absolute_difference_in_changes_between_members_as_percent_of_their_mean_size": 22.5}, "r²SCAN+rVV10 against rev-vdW-DF2": {"on_each_member's_sign": {"agree": 8, "disagree": 0}, "on_each_pair's_order": {"agree": 20, "disagree": 0, "too_close_to_tell": 8}, "mean_difference": -3.5, "mean_absolute_difference_as_percent_of_the_mean_size": 2.6, "mean_absolute_difference_in_changes_between_members_as_percent_of_their_mean_size": 37.0}, "PBE0-D4 against rev-vdW-DF2": {"on_each_member's_sign": {"agree": 8, "disagree": 0}, "on_each_pair's_order": {"agree": 20, "disagree": 0, "too_close_to_tell": 8}, "mean_difference": -49.2, "mean_absolute_difference_as_percent_of_the_mean_size": 13.3, "mean_absolute_difference_in_changes_between_members_as_percent_of_their_mean_size": 57.1}}}]}